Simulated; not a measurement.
{"formula": "C17H14O6", "space_group": "P-1", "property": "band gap", "method": {"name": "HSE06, without phonons or spin–orbit coupling, but for the values that name the coupling", "program": "dft", "known_error": ""}, "notes": ["Coordinates of k are in the reciprocal axes of the conventional cell."], "structure": {"cell": {"a": 6.746, "b": 6.998, "c": 14.567, "alpha": 82.31, "beta": 88.89, "gamma": 77.04}, "sites": [["C", "2i", 0.0198, 0.2871, 0.2001], ["C", "2i", 0.0382, 0.7783, 0.1236], ["C", "2i", 0.0363, 0.7289, 0.9579], ["C", "2i", 0.0697, 0.2215, 0.9575], ["C", "2i", 0.0614, 0.1703, 0.7962], ["C", "2i", 0.0904, 0.3048, 0.3575], ["C", "2i", 0.1168, 0.6167, 0.6276], ["C", "2i", 0.1608, 0.2553, 0.2714], ["C", "2i", 0.1879, 0.6384, 0.7878], ["C", "2i", 0.2408, 0.6606, 0.95], ["C", "2i", 0.2566, 0.5875, 0.7], ["C", "2i", 0.2833, 0.7035, 0.4885], ["C", "2i", 0.2739, 0.1165, 0.7964], ["C", "2i", 0.2831, 0.1725, 0.9555], ["C", "2i", 0.2848, 0.0785, 0.637], ["C", "2i", 0.3283, 0.6128, 0.864], ["C", "2i", 0.3836, 0.1202, 0.8762], ["H", "2i", -0.0269, 0.1709, 0.7349], ["H", "2i", 0.1687, 0.3552, 0.4757], ["H", "2i", 0.2027, 0.7359, 0.125], ["H", "2i", 0.1826, 0.8505, 0.4738], ["H", "2i", 0.1777, -0.0186, 0.6401], ["H", "2i", 0.2045, 0.2319, 0.6172], ["H", "2i", 0.3206, 0.1966, 0.2606], ["H", "2i", 0.3305, 0.643, 0.4245], ["H", "2i", 0.3383, 0.6325, 0.0107], ["H", "2i", 0.3695, 0.18, 0.0162], ["H", "2i", 0.4169, 0.7115, 0.5276], ["H", "2i", 0.4028, 0.0351, 0.5871], ["H", "2i", 0.4517, 0.9173, 0.1263], ["H", "2i", 0.4801, 0.4866, 0.2505], ["O", "2i", 0.0919, 0.2429, 0.1157], ["O", "2i", 0.1754, 0.5689, 0.5407], ["O", "2i", 0.2254, 0.2736, 0.428], ["O", "2i", 0.3868, 0.0591, 0.7233], ["O", "2i", 0.454, 0.5147, 0.6871], ["O", "2i", 0.4828, 0.4509, 0.1463]], "relaxed_in": "r²SCAN+rVV10", "starting_structure": "a measured one from the Crystallography Open Database"}, "values": {"band_gap_eV": 3.05, "gap_type": "direct", "valence_top_at": "zone-boundary point k = (0.5, 0.5, 0)", "conduction_bottom_at": "zone-boundary point k = (0.5, 0.5, 0)", "least_direct_gap_eV": 3.05, "band_gap_with_spin_orbit_eV": 3.05}, "ground_state": {"method": "r²SCAN+rVV10", "program": "dft", "energy_above_hull_meV_per_atom": 246, "band_gap_eV": 2.43, "magnetic_order": "none"}, "notes_on_the_results": {"notes": ["The valence bands are as high at the zone-boundary point k = (0.5, 0.5, 0.5), to within 0.01 eV.", "Spin–orbit coupling doesn't change the gap in r²SCAN on this structure, and so is taken not to change HSE06's.", "The remaining notes are on the crystal's structure and ground state.", "Its volume ends 6% smaller than in the measured structure from which it began. The calculation leaves out thermal and zero-point expansion."]}, "run_times": {"this_property": ["HSE06 single point with band energies (74 atoms, 18 k-points, bands at 6 k-points): 68 s on 32 vCPUs (Intel Xeon).", "r²SCAN single point, 2 runs (74 atoms): 24 s (18 k-points) and 46 s (72 k-points) on 16 vCPUs (Intel Xeon).", "r²SCAN single point with band energies, 2 runs (74 atoms, 18 k-points): 23 s (bands at 70 k-points) and 43 s (bands at 31 k-points) on 16 vCPUs (Intel Xeon).", "r²SCAN+SOC single point with band energies (74 atoms, 18 k-points, with a search for the band edges over many further k-points): 64 s on 16 vCPUs (Intel Xeon).", "Together these used 90 vCPU-minutes.", "Of these, the runs added for a study of the band edges with spin–orbit coupling (methods run: r²SCAN, r²SCAN+SOC) used 53 vCPU-minutes.", "A calculation may also rest on runs that weren't added for it."]}}